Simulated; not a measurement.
{"formula": "NaRhUS3", "space_group": "Cmcm", "property": "band gap", "method": {"name": "HSE06, without phonons or spin–orbit coupling", "program": "dft", "known_error": "In our tests HSE06 left no gap in two magnets that are measured to have one of about 1 eV or more."}, "notes": ["The calculation keeps the crystal's symmetry, so it could miss a gap that needs orbitals or charges to order, or atoms to pair.", "Spin–orbit coupling, which is left out, can open a gap in a partly filled 4d or 5d shell.", "The remaining notes are on the crystal's structure and ground state.", "A partly filled 5f shell has several states in r²SCAN, and a calculation can end in one that is up to 0.1 eV per atom above the lowest, with another gap and another ranking of the magnetic orders.", "The ground state's moments on uranium are the spins alone, without the orbital moments that spin–orbit coupling brings. The real moments on uranium, and their order, may be quite different, or they may vanish.", "r²SCAN puts the filled 5f levels of uranium too high and the empty ones too low, which can close a gap.", "r²SCAN can give a metal moments that are too large, or that the real one lacks, and can choose the wrong order."], "caution": "The crystal's structure or ground state is in some doubt; see the notes after the results.", "values": {"band_gap_eV": 0.0}, "structure": {"cell": {"a": 3.687, "b": 13.467, "c": 10.115}, "sites": [["Na", "4c", 0, 0.245, 0.25], ["Rh", "4c", 0, 0.525, 0.25], ["U", "4a", 0, 0, 0], ["S", "4c", 0, 0.9206, 0.25], ["S", "8f", 0, 0.3628, 0.5659]], "relaxed_in": "r²SCAN", "starting_structure": "a calculated one from the Alexandria database"}, "ground_state": {"method": "r²SCAN", "program": "dft", "energy_above_hull_meV_per_atom": 110, "band_gap_eV": 0.0, "band_gap_with_spin_orbit_eV": 0.0, "magnetic_order": "antiferromagnetic", "kind_of_order_is_decided_in_this_method": false}, "notes_on_the_results": {"notes": ["The remaining notes are on the crystal's structure and ground state.", "The magnetic order is undecided, since the lowest states are too close to rank with confidence."]}, "run_times": {"this_property": ["HSE06 single point with band energies, 2 runs (24 atoms, 32 k-points, bands at 9 k-points, spin-polarised): 21 to 44 min each on 32 vCPUs (Intel Xeon).", "PBEsol+U single point, 5 runs (24 atoms, 6 k-points, spin-polarised): 36 s to 1.8 min each on 4 vCPUs (Intel Xeon), summing to 5.8 min.", "PBEsol+U search for the lowest filling of the orbitals (24 atoms, 6 k-points, spin-polarised, light settings): 6.2 min on 4 vCPUs (Intel Xeon).", "HSE06 single point with band energies, with its SCF unconverged, 4 runs (24 atoms, 32 k-points, bands at 9 k-points, spin-polarised): 5.9 to 12 min each on 32 vCPUs (Intel Xeon), summing to 32 min.", "Together these used 53 vCPU-hours."]}}